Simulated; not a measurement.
{"formula": "VAgZn2", "space_group": "P4/mmm", "property": "electric field gradients and quadrupole couplings", "method": {"name": "r²SCAN", "program": "dft", "known_error": "In our tests on 74 crystals, none a known magnet or with a U, 83 quadrupole couplings lay typically 10% from the measured ones, but small ones can be far off, and in four salts with nearly degenerate d orbitals Fe's Mössbauer splittings were mostly 1.6 to 3 times too large."}, "notes": ["The gradients are for atoms at rest. Vzz is the tensor's principal value of largest size. A coupling is the size of eQVzz/h, for the isotope's tabulated quadrupole moment Q (Stone, IAEA, INDC(NDS)-0833, 2021)."], "caution": "Some of these results are doubtful; see the notes after them.", "structure": {"cell": {"a": 2.743, "c": 7.872}, "sites": [["V", "1a", 0, 0, 0], ["Ag", "1b", 0, 0, 0.5], ["Zn", "2h", 0.5, 0.5, 0.2435]], "relaxed_in": "r²SCAN", "starting_structure": "a calculated one from the Alexandria database"}, "values": {"sites": {"V": {"Vzz_1e21_V_per_m2": -0.28, "asymmetry": 0.0, "Vzz_axis": "along c", "isotope": "51V", "quadrupole_coupling_size_MHz": 0.358, "highest_NQR_line_MHz": 0.077}, "Ag": {"Vzz_1e21_V_per_m2": 4.88, "asymmetry": 0.0}, "Zn": {"Vzz_1e21_V_per_m2": -2.26, "asymmetry": 0.0, "isotope": "67Zn", "quadrupole_coupling_size_MHz": 6.67, "highest_NQR_line_MHz": 2.0}}}, "ground_state": {"method": "r²SCAN", "program": "dft", "energy_above_hull_meV_per_atom": 38, "magnetic_order": "antiferromagnetic"}, "notes_on_the_results": {"notes": ["By Löwdin's projections, V's d orbitals hold 4.19 electrons, and dxy + dx²−y² − (dxz + dyz)/2 − dz² is −0.10, with z along the axis of Vzz. These counts move charge from anions to cations, so they compare only between sites with like neighbours, and to about 0.03 electron. A positive imbalance makes Vzz more positive, but uneven p orbitals, which aren't counted, often outweigh it.", "At Ag and Zn, a coarser mesh of k-points may change the gradient by up to a quarter, or by 0.04 × 10²¹ V/m² where it is small.", "The gradients are those of the magnetic state, whose order, uneven filling of the orbitals or slight distortion can give a site a gradient or an asymmetry that the structure's symmetry forbids. Where it makes a site's atoms differ, the largest is given. Vzz runs from +3.00 to +4.88 at Ag and from −2.26 to −1.66 at Zn. An NQR line leaves out the hyperfine field of that order, which would split it.", "The remaining notes are on the crystal's structure and ground state.", "Only some starts reach its moments, and DFT often gives such a metal moments that the real one lacks, so this one's may not be real.", "In its magnetic order, a distortion shifts atoms by up to 0.03 Å, which is averaged out in the structure that is given."]}, "run_times": {"this_property": ["r²SCAN single point with electric field gradients, 2 runs (16 atoms, spin-polarised): 22 s (400 k-points) and 39 s (784 k-points) on 16 vCPUs (AMD EPYC).", "r²SCAN single point (16 atoms, 1,152 k-points, spin-polarised): 65 s on 16 vCPUs (AMD EPYC).", "Together these used 34 vCPU-minutes."]}}